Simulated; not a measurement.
{"material": "amorphous Ta₀.₇La₀.₃O₁.₆N₀.₄ on GaN", "family": "amorphous insulators on GaN and silicon carbide", "design": {"channel": "GaN", "host": "Ta", "guest": "La", "share": 0.3, "nitrogen": 0.2}, "what": "one cell of amorphous Ta₀.₇La₀.₃O₁.₆N₀.₄", "formula": "La10Ta23N13O53", "method": "Quenched from the melt with the learned potential PET-MAD, which also gave the vibrations, and relaxed with its cell in r²SCAN (our DFT code). The gap with vibrations is from one snapshot, so its difference from the gap at rest is noisy. A gap is at Γ. It passes over one filled level for every 20 anions, and up to as many empty ones that are spread over fewer than ten atoms. The optical permittivity is from r²SCAN in VASP.", "check_against_measurements": {"summary": "Barriers for holes were compared with 18 photoemission values from three groups, mostly of simple oxides on GaN. A change of insulator within one group's values was 0.63 eV off, against 1.03 eV for predicting no change, but among the metal oxides alone it was hardly better than predicting no change. Barriers for electrons failed the same check (1.6 eV off, no better than no change), and oxynitrides, the interface's own dipole and the other properties are unchecked.", "properties": {"barrier for holes": {"bar": "missed, with an error in a change of 0.63 eV, where 0.5 was allowed and predicting no change gives 1.03", "least_change_taken_as_resolved": "0.65 eV"}}, "failed": {"barrier for electrons": "an error in a change of 1.63 eV, against a bar of 0.50 and 1.60 for predicting no change"}}, "known_limit": "Against 12 measured cases on GaN and SiC, ten of this method's conduction edges were within about 0.8 eV, as often high as low. MgO's was about 3 eV too low, and that of an oxide of Al and Ti 1.5 eV too high. So a change in the barrier for electrons between insulators was no better than predicting none.", "caveats": ["By our own rule, a cell is partly crystallised if its cations' strongest Bragg peak is over half a perfect crystal's. Glassy ones have 0.15 to 0.4 of it, and some lie between.", "The hybrid's gaps of these glasses can miss those of real films by about 2 eV either way. Silica's is 9.9 eV against a measured 8.9 (Afanas'ev and Stesmans, 2000), and MgO's barriers on GaN are 2.3 eV for holes and 0.1 for electrons, against a measured 1.2 and 2.8 (Supardan and colleagues, 2019)."], "quench_ps": 13.8, "partly_crystallised": false, "density_g_cm3": 7.695, "optical_permittivity_zz": 4.81, "gap_ev": {"r2scan": 3.171, "hse06": 4.08, "dielectric_dependent_pbe0": 4.488, "dielectric_dependent_pbe0_with_vibrations": 4.572}, "cations": {"La": {"anions_around": 7.9, "median_bond_angstrom": 2.547}, "Ta": {"anions_around": 5.783, "median_bond_angstrom": 1.994}}, "largest_force_left_ev_angstrom": 0.052, "structure_from_learned_potential": {"lattice_angstrom": [[11.305, 0.0, 0.0], [0.0, 11.305, 0.0], [0.0, 0.0, 11.305]], "sites_fractional": [["O", 0.4902, 0.9451, 0.7287], ["La", 0.1612, 0.9768, 0.4229], ["Ta", 0.8795, 0.653, 0.5606], ["Ta", 0.3999, 0.6594, 0.7811], ["O", 0.3283, 0.6433, 0.2278], ["O", 0.617, 0.3165, 0.9234], ["O", 0.2268, 0.1087, 0.2463], ["Ta", 0.8488, 0.9021, 0.2636], ["La", 0.5305, 0.6594, 0.0778], ["Ta", 0.141, 0.6445, 0.98], ["O", 0.2048, 0.225, 0.9936], ["N", 0.305, 0.8239, 0.7739], ["Ta", 0.3638, 0.874, 0.6095], ["Ta", 0.2852, 0.1772, 0.8547], ["O", 0.1445, 0.1966, 0.4967], ["O", 0.6812, 0.3701, 0.2179], ["O", 0.4946, 0.7735, 0.8958], ["O", 0.1781, 0.8459, 0.981], ["Ta", 0.5247, 0.361, 0.7872], ["N", 0.6791, 0.0382, 0.8957], ["Ta", 0.3451, 0.8667, 0.9383], ["La", 0.7481, 0.8312, 0.8281], ["O", 0.89, 0.8166, 0.6298], ["O", 0.6354, 0.0831, 0.3351], ["N", 0.4655, 0.2144, 0.4336], ["O", 0.7098, 0.3281, 0.4302], ["O", 0.7239, 0.9776, 0.6623], ["O", 0.6635, 0.6201, 0.2305], ["O", 0.8048, 0.1239, 0.4913], ["Ta", 0.5914, 0.3015, 0.0913], ["N", 0.2577, 0.5736, 0.7252], ["O", 0.6284, 0.1904, 0.6357], ["Ta", 0.8447, 0.9632, 0.5344], ["O", 0.4212, 0.9925, 0.3017], ["O", 0.4395, 0.3716, 0.6303], ["N", 0.8993, 0.7549, 0.2196], ["N", 0.7683, 0.567, 0.4735], ["Ta", 0.9774, 0.6159, 0.2701], ["O", 0.035, 0.6869, 0.8673], ["O", 0.3585, 0.3584, 0.8566], ["N", 0.7444, 0.8845, 0.4085], ["O", 0.7273, 0.1885, 0.0986], ["Ta", 0.0922, 0.1593, 0.657], ["O", 0.0715, 0.2965, 0.2304], ["O", 0.7635, 0.6456, 0.7128], ["O", 0.9948, 0.6852, 0.4332], ["La", 0.1148, 0.0343, 0.0838], ["O", 0.177, 0.8197, 0.5877], ["O", 0.0039, 0.0167, 0.6101], ["La", 0.2969, 0.398, 0.0978], ["O", 0.4414, 0.7046, 0.628], ["N", 0.3059, 0.3291, 0.3077], ["Ta", 0.3411, 0.8009, 0.2588], ["N", 0.247, 0.4219, 0.5178], ["O", 0.9397, 0.1588, 0.9941], ["O", 0.1906, 0.8725, 0.2396], ["O", 0.3251, 0.8062, 0.4331], ["N", 0.1668, 0.0711, 0.7882], ["O", 0.8446, 0.445, 0.8596], ["Ta", 0.3821, 0.1585, 0.2753], ["N", 0.5223, 0.5313, 0.829], ["O", 0.4595, 0.1782, 0.7942], ["O", 0.6685, 0.4088, 0.7069], ["O", 0.8939, 0.9298, 0.9322], ["O", 0.5192, 0.4804, 0.3902], ["Ta", 0.2786, 0.4135, 0.6893], ["Ta", 0.5752, 0.9188, 0.3665], ["Ta", 0.4027, 0.3735, 0.4425], ["Ta", 0.6852, 0.505, 0.3348], ["N", 0.1742, 0.2933, 0.7468], ["La", 0.0851, 0.8665, 0.764], ["O", 0.9309, 0.0399, 0.1862], ["O", 0.3409, 0.0327, 0.9449], ["La", 0.0078, 0.326, 0.9007], ["O", 0.9714, 0.537, 0.6249], ["La", 0.869, 0.2547, 0.259], ["O", 0.9581, 0.9479, 0.3976], ["La", 0.2005, 0.6369, 0.5024], ["O", 0.4001, 0.8387, 0.0992], ["O", 0.2978, 0.0189, 0.5772], ["Ta", 0.6363, 0.1873, 0.4668], ["N", 0.4542, 0.2128, 0.1334], ["O", 0.1124, 0.5113, 0.3451], ["O", 0.3109, 0.6548, 0.9561], ["O", 0.7366, 0.9385, 0.1365], ["O", 0.5244, 0.7884, 0.2813], ["O", 0.1405, 0.4778, 0.9707], ["Ta", 0.5933, 0.0659, 0.7538], ["O", 0.8693, 0.4919, 0.2606], ["O", 0.0819, 0.6314, 0.1364], ["O", 0.966, 0.3299, 0.4341], ["Ta", 0.8042, 0.0497, 0.0188], ["Ta", 0.7137, 0.539, 0.827], ["La", 0.8435, 0.3638, 0.5987], ["O", 0.9521, 0.2311, 0.7119], ["O", 0.5147, 0.9154, 0.514], ["O", 0.4964, 0.447, 0.0871], ["O", 0.7078, 0.653, 0.9477], ["Ta", 0.1257, 0.3451, 0.381]]}, "structure_after_r2scan": {"lattice_angstrom": [[11.149, -0.096, 0.162], [-0.096, 11.514, 0.196], [0.162, 0.196, 11.069]], "sites_fractional": [["O", 0.4529, 0.9493, 0.7686], ["La", 0.1537, 0.9825, 0.4258], ["Ta", 0.8897, 0.6559, 0.5613], ["Ta", 0.4014, 0.6481, 0.7802], ["O", 0.314, 0.6613, 0.2853], ["O", 0.6293, 0.3343, 0.9128], ["O", 0.2194, 0.1138, 0.2452], ["Ta", 0.8379, 0.8979, 0.2675], ["La", 0.5284, 0.6539, 0.0798], ["Ta", 0.1391, 0.6497, 0.9853], ["O", 0.2021, 0.2275, 0.9971], ["N", 0.2897, 0.8038, 0.7846], ["Ta", 0.3485, 0.8788, 0.623], ["Ta", 0.2863, 0.1737, 0.863], ["O", 0.1529, 0.1981, 0.4912], ["O", 0.6862, 0.3715, 0.2063], ["O", 0.5019, 0.7646, 0.8906], ["O", 0.1871, 0.8369, 0.9862], ["Ta", 0.5334, 0.3395, 0.7682], ["N", 0.6728, 0.0312, 0.8996], ["Ta", 0.3607, 0.8708, 0.9265], ["La", 0.7588, 0.8173, 0.8416], ["O", 0.8939, 0.8148, 0.6387], ["O", 0.6458, 0.0829, 0.3407], ["N", 0.4699, 0.2153, 0.4191], ["O", 0.7164, 0.3244, 0.4273], ["O", 0.7111, 0.9552, 0.6738], ["O", 0.6673, 0.6231, 0.2275], ["O", 0.7971, 0.1149, 0.5102], ["Ta", 0.5911, 0.3078, 0.0828], ["N", 0.2639, 0.5638, 0.7182], ["O", 0.6225, 0.1899, 0.648], ["Ta", 0.8419, 0.9589, 0.5414], ["O", 0.4283, 0.0042, 0.2902], ["O", 0.4449, 0.3583, 0.6157], ["N", 0.8937, 0.7549, 0.2261], ["N", 0.7985, 0.5681, 0.453], ["Ta", 0.9716, 0.6181, 0.2811], ["O", 0.0216, 0.6955, 0.8817], ["O", 0.3661, 0.3505, 0.8503], ["N", 0.7339, 0.883, 0.4215], ["O", 0.7133, 0.1838, 0.0935], ["Ta", 0.103, 0.15, 0.6601], ["O", 0.0838, 0.3231, 0.2114], ["O", 0.7619, 0.6413, 0.7047], ["O", 0.0103, 0.7018, 0.4347], ["La", 0.1187, 0.0212, 0.0752], ["O", 0.1773, 0.8129, 0.5925], ["O", 0.0035, 0.0161, 0.6104], ["La", 0.2894, 0.3999, 0.0774], ["O", 0.4406, 0.7248, 0.6281], ["N", 0.3084, 0.3329, 0.2954], ["Ta", 0.345, 0.8172, 0.2644], ["N", 0.2526, 0.4217, 0.509], ["O", 0.9302, 0.1731, 0.005], ["O", 0.1939, 0.8863, 0.2399], ["O", 0.3302, 0.8428, 0.4406], ["N", 0.1526, 0.0719, 0.8147], ["O", 0.8468, 0.4371, 0.8351], ["Ta", 0.3771, 0.1655, 0.2654], ["N", 0.5211, 0.5222, 0.8033], ["O", 0.4653, 0.1737, 0.8054], ["O", 0.6729, 0.4075, 0.6857], ["O", 0.8984, 0.9411, 0.9323], ["O", 0.531, 0.4789, 0.3835], ["Ta", 0.2874, 0.4085, 0.6811], ["Ta", 0.5659, 0.9315, 0.3832], ["Ta", 0.4077, 0.3723, 0.4291], ["Ta", 0.7003, 0.5024, 0.3239], ["N", 0.1848, 0.2834, 0.7413], ["La", 0.08, 0.8687, 0.7727], ["O", 0.9213, 0.0341, 0.1814], ["O", 0.333, 0.0314, 0.9617], ["La", 0.0104, 0.3267, 0.8908], ["O", 0.9815, 0.5411, 0.6238], ["La", 0.8792, 0.2632, 0.2304], ["O", 0.9501, 0.9479, 0.397], ["La", 0.2135, 0.6393, 0.4931], ["O", 0.3993, 0.8244, 0.0943], ["O", 0.2642, 0.0219, 0.6085], ["Ta", 0.6377, 0.187, 0.4707], ["N", 0.4477, 0.2187, 0.1157], ["O", 0.096, 0.5091, 0.3617], ["O", 0.3142, 0.6276, 0.9627], ["O", 0.7276, 0.9328, 0.1376], ["O", 0.5247, 0.8016, 0.2953], ["O", 0.1221, 0.485, 0.9721], ["Ta", 0.5899, 0.0495, 0.7579], ["O", 0.8722, 0.4894, 0.2409], ["O", 0.0876, 0.6378, 0.1492], ["O", 0.9659, 0.3063, 0.4168], ["Ta", 0.8015, 0.0509, 0.0243], ["Ta", 0.7087, 0.5275, 0.8186], ["La", 0.8586, 0.3652, 0.591], ["O", 0.9613, 0.2284, 0.7037], ["O", 0.5064, 0.9583, 0.5382], ["O", 0.4977, 0.4509, 0.0828], ["O", 0.7059, 0.6344, 0.9451], ["Ta", 0.1298, 0.3466, 0.3732]]}, "run_times": ["r²SCAN and HSE06 on the channel's crystal in our DFT code (4 atoms): 11 s on 16 vCPUs (Intel Xeon).", "melt, quench and vibrations of the glass with PET-MAD, 6 runs (99 atoms): 1,516 to 1,708 s each on 4 vCPUs (AMD EPYC).", "r²SCAN relaxation of the glass in our DFT code, 6 runs (99 atoms): 224 to 492 s each on 16 vCPUs (AMD EPYC, Intel Xeon).", "levels of the glass in our DFT code, once with HSE06 and twice with dielectric-dependent PBE0, 6 runs (99 atoms): 242 to 679 s each on 16 vCPUs (AMD EPYC, Intel Xeon).", "melt and quench of the insulator on the channel with PET-MAD, 10 runs (275 atoms): 923 to 1,655 s each on 16 vCPUs (AMD EPYC, Intel Xeon).", "r²SCAN relaxation of the stack in our DFT code, 10 runs (365 atoms): 432 to 1,088 s each on 16 vCPUs (Intel Xeon)."]}